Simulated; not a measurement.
{"formula": "YMoN3", "space_group": "P2_1/m", "property": "dielectric response", "method": {"name": "r²SCAN perturbation theory, at 0 K", "program": "dft", "known_error": "In our tests against measurements, in r²SCAN, electronic permittivities over 5, in transition metals' compounds, were typically 16% too high (12 crystals)."}, "notes": ["In our tests on crystals that have gaps under 1.5 eV and no Pb or Bi, the electronic permittivity was up to 40% off.", "The indices and the reflectance, at normal incidence, hold well below the gap and above the vibrations, and the polarisability is by Clausius and Mossotti's relation. A single permittivity is a mean over directions, and the single index and the reflectance follow from the mean electronic permittivity. The principal indices are listed lowest first, and the birefringence is their spread.", "Tensors have x along a and y in the plane of a and b, and a Born tensor is that of the atom at its site's listed position, with a row for each direction of the field. An element's sites are numbered in the structure's order.", "The listed frequencies are harmonic, at Γ and transverse, with each degenerate set given once, and a negative one is imaginary. Stability away from Γ wasn't calculated.", "The remaining notes are on the crystal's structure and ground state.", "The gap in r²SCAN is typically 20 to 30% too narrow, by our tests."], "caution": "Some of these results are doubtful; see the notes after them.", "structure": {"cell": {"a": 5.703, "b": 3.632, "c": 7.932, "beta": 109.13}, "sites": [["Y", "2e", 0.1997, 0.25, 0.3981], ["Mo", "2e", 0.3888, 0.25, 0.8177], ["N", "2e", 0.0751, 0.25, 0.652], ["N", "2e", 0.5641, 0.25, 0.6635], ["N", "2e", 0.6295, 0.25, 0.0923]], "relaxed_in": "r²SCAN", "starting_structure": "a calculated one from the Alexandria database"}, "values": {"static_permittivity": null, "electronic_permittivity": 7.84, "ionic_permittivity": null, "refractive_index": 2.8, "principal_refractive_indices": [2.536, 2.815, 3.027], "birefringence": 0.491, "reflectance_below_the_gap": 0.224, "electronic_polarisability_Å3_per_formula_unit": 12.9, "static_permittivity_tensor": null, "electronic_permittivity_tensor": [[6.63, 0, 0.51], [0, 9.16, 0], [0.51, 0, 7.72]], "born_charges_e": [{"site": "Y", "mean": 4.02, "tensor": [[4.81, 0, 0.08], [0, 3.59, 0], [0.04, 0, 3.65]]}, {"site": "Mo", "mean": 6.43, "tensor": [[3.92, 0, 0.72], [0, 8.97, 0], [0.98, 0, 6.41]]}, {"site": "N1", "mean": -3.58, "tensor": [[-4.16, 0, -2.13], [0, -2.87, 0], [-1.8, 0, -3.7]]}, {"site": "N2", "mean": -2.97, "tensor": [[-4.03, 0, 1.79], [0, -1.79, 0], [1.32, 0, -3.1]]}, {"site": "N3", "mean": -3.9, "tensor": [[-0.54, 0, -0.46], [0, -7.9, 0], [-0.54, 0, -3.26]]}], "infrared_active_frequencies_cm-1": [91, 124, 234, 251, 313, 376, 394, 458, 513, 562, 682, 873], "permittivity_that_each_adds": null, "other_optical_frequencies_cm-1": [-36, 111, 162, 163, 178, 239, 305, 371, 404, 431, 514, 550, 731, 733, 936], "highest_polar_longitudinal_frequency_cm-1": 937}, "ground_state": {"method": "r²SCAN", "program": "dft", "energy_above_hull_meV_per_atom": 51, "magnetic_order": "none"}, "notes_on_the_results": {"notes": ["The least direct gap is only 1.23 eV in r²SCAN, whose gaps are usually too narrow, so the electronic permittivity and the figures that grow with it may be too large. In our tests r²SCAN's ε∞ was 7% above measurement in GaAs, but 29% in Cu₂O, whose band edge has d states.", "The static permittivity is too unsure to count as a result. A vibration at Γ is imaginary, at 36i cm⁻¹, so in r²SCAN the crystal would distort, unless zero-point motion or heat holds it. The ions' response holds only at a minimum. Moving the atoms along the vibration at 36i cm⁻¹ would lower the space group to P-1. As calculated, the static permittivity would be 41.2 along b, and from 15.5 to 30.8 in the plane of a and c, with a mean of 29.2.", "The lowest optical vibration's kinetic energy is 94% Mo, and the highest one's 93% N.", "The structure's symmetry forbids piezoelectricity.", "The remaining notes are on the crystal's structure and ground state.", "The crystal lies 51 meV per atom above another structure of this formula, one from the Materials Project in space group C2/c."]}, "run_times": {"this_property": ["r²SCAN DFPT Γ-point phonons, permittivity and Born charges with their ground state (10 atoms, 144 k-points, further k-points of its own for the field's response): 48 s on 16 vCPUs (Intel Xeon)."]}}